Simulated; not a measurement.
{"series": "Exchange of EtCp in M(EtCp)2 with H2, in the gas", "what_changes": "the central atom, M", "about": "These values are gathered from the members' own records, and the series may have further members that aren't given here. A pair of members is compared in the methods that have both. The methods disagree on it if two put it in opposite orders, each by more than any stated margin, and it's otherwise too close to tell if one is within that margin. Signs are counted likewise. A percentage is null where the mean size is within the margin. Agreement between methods doesn't show that they're right.", "quantities": [{"quantity": "the reaction's enthalpy at 298 K, in kJ/mol", "methods_and_checks": ["Single points, in Gaussian bases, on PBE0-D3(BJ) structures, with shared vibrational and spin–orbit terms. CCSD(T) is in a triple-zeta basis, with MP2's correction to quadruple zeta. A member may never have been made. The check that follows covers only the members that are marked as within it. On 30 measured exchange enthalpies (nearly all the mean, per ligand, of replacing all of a centre's halides, methyls or hydrides with HF or water), ωB97M-V is off by a mean of 5 kJ/mol (11%), and passes the marks that were set beforehand."], "members": [{"member": "Ru(EtCp)2", "note": "The reaction energy by ωB97M(2) lies 35 kJ/mol outside the range of ωB97M-V, PBE0-D3(BJ) and r²SCAN-D4. Either side may be wrong, as where one determinant describes a species badly.", "ωB97M-V": 356.0, "PBE0-D3(BJ)": 354.1, "r²SCAN-D4": 353.2, "ωB97M(2)": 391.2, "CCSD(T)": 374.3}, {"member": "Co(EtCp)2", "note": "Without the double hybrid the functionals' values of the reaction energy still span 54 kJ/mol, and no CCSD(T) decides between them. In ωB97M-V the quartet of Co(EtCp)2 is only 18 kJ/mol higher, which is too little to be sure of its spin. Its own record has more doubts.", "ωB97M-V": 151.9, "PBE0-D3(BJ)": 146.8, "r²SCAN-D4": 200.5, "ωB97M(2)": 296.1}, {"member": "Ni(EtCp)2", "ωB97M-V": 151.5, "PBE0-D3(BJ)": 147.9, "r²SCAN-D4": 163.4, "ωB97M(2)": 188.2}], "agreement": {"margin": 4.0, "all methods": {"on_each_member's_sign": {"agree": 3, "disagree": 0}, "on_each_pair's_order": {"agree": 2, "disagree": 0, "too_close_to_tell": 1}}, "PBE0-D3(BJ) against ωB97M-V": {"on_each_member's_sign": {"agree": 3, "disagree": 0}, "on_each_pair's_order": {"agree": 2, "disagree": 0, "too_close_to_tell": 1}, "mean_difference": -3.53, "mean_absolute_difference_as_percent_of_the_mean_size": 1.6, "mean_absolute_difference_in_changes_between_members_as_percent_of_their_mean_size": 1.6}, "r²SCAN-D4 against ωB97M-V": {"on_each_member's_sign": {"agree": 3, "disagree": 0}, "on_each_pair's_order": {"agree": 2, "disagree": 0, "too_close_to_tell": 1}, "mean_difference": 19.2, "mean_absolute_difference_as_percent_of_the_mean_size": 9.6, "mean_absolute_difference_in_changes_between_members_as_percent_of_their_mean_size": 25.1}, "ωB97M(2) against ωB97M-V": {"on_each_member's_sign": {"agree": 3, "disagree": 0}, "on_each_pair's_order": {"agree": 2, "disagree": 0, "too_close_to_tell": 1}, "mean_difference": 72.0, "mean_absolute_difference_as_percent_of_the_mean_size": 32.8, "mean_absolute_difference_in_changes_between_members_as_percent_of_their_mean_size": 53.3}}}, {"quantity": "the saddle point's enthalpy over the separate reactants at 298 K, in kJ/mol", "methods_and_checks": ["Single points, in Gaussian bases, on PBE0-D3(BJ) structures, with shared vibrational and spin–orbit terms. CCSD(T) is in a triple-zeta basis, with MP2's correction to quadruple zeta. A member may never have been made. The check that follows covers only the members that are marked as within it. A check on 9 measured activation energies (of β-hydride elimination from alkyls of B, Al and Ga, and of the decay of SiH4, Si2H6 and GeH4) missed its marks, as only 5 gave a saddle in PBE0. With ωB97M-V added for such saddles, 9 of the same cases give one, and ωB97M-V is off by a mean of 10 kJ/mol (6.3%), and most on Si2H6, whose saddle lies under its products. Its changes between like molecules are 83% off, and too few are clear for a verdict. Any complex of the two reactants isn't calculated here. Where a Lewis acid meets a base such as NH3 or H2O, the barrier from their complex can be higher by 100 kJ/mol or more."], "members": [{"member": "Ru(EtCp)2", "note": "In enthalpy the saddle lies below the separate products, so parting those takes more than this barrier. Oxidative addition followed by reductive elimination, a common path on a centre with d electrons to spare, wasn't searched. The reaction energy by ωB97M(2) lies 35 kJ/mol outside the range of ωB97M-V, PBE0-D3(BJ) and r²SCAN-D4. Either side may be wrong, as where one determinant describes a species badly.", "ωB97M-V": 288.4, "PBE0-D3(BJ)": 268.7, "r²SCAN-D4": 258.4, "ωB97M(2)": 296.3, "CCSD(T)": 291.3}, {"member": "Co(EtCp)2", "note": "The saddle is a doublet, and leads to products of that spin or to their complex. Reaching the quartet product needs a change of spin, and a saddle in that spin may lie lower. Oxidative addition followed by reductive elimination, a common path on a centre with d electrons to spare, wasn't searched. Without the double hybrid the functionals' values of the reaction energy still span 54 kJ/mol, and no CCSD(T) decides between them. In ωB97M-V the quartet of Co(EtCp)2 is only 18 kJ/mol higher, which is too little to be sure of its spin. Its own record has more doubts.", "ωB97M-V": 157.1, "PBE0-D3(BJ)": 135.5, "r²SCAN-D4": 131.6, "ωB97M(2)": 173.0}, {"member": "Ni(EtCp)2", "note": "Oxidative addition followed by reductive elimination, a common path on a centre with d electrons to spare, wasn't searched.", "ωB97M-V": 155.0, "PBE0-D3(BJ)": 133.8, "r²SCAN-D4": 134.2, "ωB97M(2)": 180.8}], "agreement": {"margin": 4.0, "all methods": {"on_each_member's_sign": {"agree": 3, "disagree": 0}, "on_each_pair's_order": {"agree": 2, "disagree": 0, "too_close_to_tell": 1}}, "PBE0-D3(BJ) against ωB97M-V": {"on_each_member's_sign": {"agree": 3, "disagree": 0}, "on_each_pair's_order": {"agree": 2, "disagree": 0, "too_close_to_tell": 1}, "mean_difference": -20.8, "mean_absolute_difference_as_percent_of_the_mean_size": 10.4, "mean_absolute_difference_in_changes_between_members_as_percent_of_their_mean_size": 1.4}, "r²SCAN-D4 against ωB97M-V": {"on_each_member's_sign": {"agree": 3, "disagree": 0}, "on_each_pair's_order": {"agree": 2, "disagree": 0, "too_close_to_tell": 1}, "mean_difference": -25.4, "mean_absolute_difference_as_percent_of_the_mean_size": 12.7, "mean_absolute_difference_in_changes_between_members_as_percent_of_their_mean_size": 6.9}, "ωB97M(2) against ωB97M-V": {"on_each_member's_sign": {"agree": 3, "disagree": 0}, "on_each_pair's_order": {"agree": 2, "disagree": 0, "too_close_to_tell": 1}, "mean_difference": 16.5, "mean_absolute_difference_as_percent_of_the_mean_size": 8.3, "mean_absolute_difference_in_changes_between_members_as_percent_of_their_mean_size": 13.4}}}]}